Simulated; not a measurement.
{"formula": "ZnSO4·H2O", "space_group": "C2/c", "property": "Seebeck coefficient against doping and temperature", "of": {"carriers": "holes"}, "method": {"name": "Boltzmann equation at a constant relaxation time, on HSE06's bands with spin–orbit coupling, as our own script fitted them to its levels and r²SCAN's", "program": "The DFT code and BoltzTraP2 26.3.1", "known_error": "In our only tests with gaps over 1 eV in r²SCAN, on three oxides and TiCoSb, whose gaps reach 2.2 eV, it fell short of all 14 measured coefficients, typically by a third."}, "notes": ["BoltzTraP2 interpolated the bands from 136 k-points that symmetry leaves distinct, and misses further points near the edges by about 1 meV.", "Each mass is that of one parabolic band with as many holes and the same conductivity or Seebeck coefficient.", "The values without an axis are for grains of all orientations side by side. In so low a symmetry the axes are the conductivity's principal ones, which are found anew at each doping and temperature.", "While one sign of carrier conducts, the coefficient depends on how the relaxation time changes with energy, and not on its length. The second set of values has scattering in proportion to the density of states, which in doped crystals missed measurements by more, nearly always falling short, and sometimes had the wrong sign.", "Doping only moves the Fermi level in the static crystal's bands, which is crude at 10²¹ per cm³. Phonon drag and polarons are left out, and whether the crystal can be so doped or so heated isn't calculated.", "The remaining notes are on the crystal's structure and ground state.", "The gap in r²SCAN is typically 20 to 30% too narrow, by our tests."], "caution": "Some of these results are doubtful; see the notes after them.", "structure": {"cell": {"a": 6.822, "b": 7.713, "c": 7.497, "beta": 116.1}, "sites": [["Zn", "4c", 0.25, 0.25, 0], ["H", "8f", 0.0878, 0.0415, 0.7056], ["S", "4e", 0, 0.4103, 0.25], ["O", "4e", 0, 0.8837, 0.25], ["O", "8f", 0.0179, 0.3016, 0.0968], ["O", "8f", 0.1975, 0.4771, 0.8408]], "relaxed_in": "r²SCAN", "starting_structure": "a measured one from the Crystallography Open Database"}, "values": {"net_doping_per_cm3": [1e+18, 1e+19, 1e+20, 1e+21], "seebeck_coefficient_microvolt_per_K": {"300 K": [640, 442, 251, 100], "600 K": [750, 552, 356, 175], "900 K": [812, 614, 416, 226]}, "seebeck_coefficient_with_scattering_by_density_of_states_microvolt_per_K": {"300 K": [568, 370, 181, 33], "600 K": [669, 471, 275, 93], "900 K": [734, 536, 338, 147]}, "seebeck_coefficient_by_axis_microvolt_per_K": {"best conducting": {"300 K": [646, 448, 257, 103], "600 K": [752, 554, 358, 175], "900 K": [810, 611, 414, 222]}, "second": {"300 K": [633, 435, 244, 92], "600 K": [738, 540, 344, 163], "900 K": [803, 605, 407, 217]}, "third": {"300 K": [630, 433, 243, 121], "600 K": [787, 589, 394, 225], "900 K": [863, 665, 468, 278]}}, "conductivity_over_relaxation_time_1e18_per_ohm_m_s": {"300 K": [0.011, 0.11, 1.1, 8.7], "600 K": [0.0074, 0.074, 0.72, 6.1], "900 K": [0.005, 0.05, 0.49, 4.4]}, "conductivity_over_relaxation_time_by_axis_1e18_per_ohm_m_s": {"best conducting": {"300 K": [0.018, 0.18, 1.8, 15], "600 K": [0.013, 0.13, 1.2, 11], "900 K": [0.0084, 0.084, 0.83, 7.5]}, "second": {"300 K": [0.013, 0.13, 1.2, 9.4], "600 K": [0.008, 0.08, 0.78, 6.4], "900 K": [0.0051, 0.051, 0.5, 4.5]}, "third": {"300 K": [0.0022, 0.022, 0.21, 1.6], "600 K": [0.0016, 0.016, 0.16, 1.5], "900 K": [0.0014, 0.014, 0.14, 1.3]}}, "fermi_level_below_the_valence_band_top_eV": {"300 K": [-0.13, -0.07, 0.0, 0.09], "600 K": [-0.33, -0.21, -0.09, 0.05], "900 K": [-0.56, -0.38, -0.2, -0.02]}, "conductivity_mass_in_electron_masses": {"300 K": [2.6, 2.6, 2.6, 3.2], "600 K": [3.8, 3.8, 3.9, 4.6], "900 K": [5.7, 5.7, 5.7, 6.4]}, "seebeck_mass_in_electron_masses": {"300 K": [3.1, 3.1, 3.2, 3.6], "600 K": [3.6, 3.6, 3.7, 3.8], "900 K": [3.9, 3.9, 3.9, 4.0]}, "highest_power_factor_over_relaxation_time_1e10_W_per_m_K2_s": {"300 K": 9.2, "600 K": 19, "900 K": 23}, "doping_at_that_power_factor_per_cm3": {"300 K": 5e+20, "600 K": 1e+21, "900 K": 1e+21}, "seebeck_coefficient_at_that_power_factor_microvolt_per_K": {"300 K": 133, "600 K": 175, "900 K": 226}, "gap_of_these_bands_eV": 6.63}, "ground_state": {"method": "r²SCAN", "program": "dft", "energy_above_hull_meV_per_atom": 0, "magnetic_order": "none"}, "notes_on_the_results": {"notes": ["The bands are r²SCAN's, corrected by a fit to HSE06's own levels at 42 k-points. Near the edges the fit misses a point that is left out of it by about 4 meV, on average.", "The bands have a gap of 6.63 eV, against a gap of 5.24 eV in r²SCAN with spin–orbit coupling.", "Within 0.3 eV of their top, the valence bands have maxima at Γ (one valley), at Γ (one valley, 0.17 eV lower) and at a point near k = (0.31, 0.55, 0) (4 valleys, 0.25 eV lower). Here k is in the reciprocal axes of the conventional cell. Valleys with a barrier of under 15 meV between them count as one.", "The highest power factor is sought among the dopings of 10¹⁷ to 10²¹ per cm³ that give the coefficient the carriers' own sign, and leave the Fermi level within 0.5 eV of the gap. At 600 and 900 K it is still rising at one of those limits."]}, "run_times": {"this_property": ["r²SCAN+SOC single point with band energies, 4 runs (18 atoms, 63 k-points): from 10 s (bands at 12 k-points) to 22 s (bands at 78 k-points) on 16 vCPUs, summing to 63 s.", "Gaussian-process model of a hybrid's correction to the bands, 3 runs: 1 to 2 s each on 4 vCPUs (AMD EPYC), summing to 5 s.", "HSE06+SOC single point with band energies, 2 runs (18 atoms, 30 k-points, light settings): 50 s (bands at 12 k-points) and 71 s (bands at 18 k-points) on 16 vCPUs.", "BoltzTraP2, band interpolation and Boltzmann transport (18 atoms, 7 bands, 136 irreducible k-points): 5 s on 4 vCPUs (AMD EPYC).", "BoltzTraP2, band interpolation and search for valleys (18 atoms, 7 bands, 136 irreducible k-points): 4 s on 4 vCPUs (AMD EPYC).", "Together these used 50 vCPU-minutes."]}}